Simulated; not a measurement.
{"formula": "BaCaAsH", "space_group": "P6_3mc", "property": "band gap", "method": {"name": "HSE06, without phonons or spin–orbit coupling, but for the values that name the coupling", "program": "dft", "known_error": "In our tests on 150 semiconductors to which it gave 1 to 4 eV, HSE06 missed the measured gap by 0.3 eV on average, and was up to about 1 eV too narrow in ionic ones."}, "notes": ["HSE06's band edges were sought on its k-mesh, at points where the ground state's bands lie at or near their edges, and where its own levels pointed to a narrower gap. So a place that symmetry doesn't fix is usually taken from those bands, and is only rough.", "In our tests on 16 gaps under 4 eV, HSE06 with the coupling was 0.2 eV narrower than measured on average, and it can be 1 eV narrower in an ionic crystal.", "Coordinates of k are in the reciprocal axes of the conventional cell."], "values": {"band_gap_eV": 2.39, "gap_type": "indirect", "valence_top_at": "near k = (0.12, 0.12, 0)", "conduction_bottom_at": "M", "least_direct_gap_eV": 2.44, "least_direct_gap_at": "M", "band_gap_with_spin_orbit_eV": 2.34}, "structure": {"cell": {"a": 4.846, "c": 10.98}, "sites": [["Ba", "2b", "1/3", "2/3", 0], ["Ca", "2a", 0, 0, 0.2447], ["As", "2b", "1/3", "2/3", 0.6844], ["H", "2a", 0, 0, 0.4522]], "relaxed_in": "r²SCAN+rVV10", "starting_structure": "a calculated one from the Alexandria database"}, "ground_state": {"method": "r²SCAN+rVV10", "program": "dft", "energy_above_hull_meV_per_atom": 40, "band_gap_eV": 1.94, "magnetic_order": "none"}, "notes_on_the_results": {"notes": ["The gap with spin–orbit coupling is HSE06's, less the 0.05 eV that the coupling takes from the gap in r²SCAN on this structure."]}, "run_times": {"this_property": ["HSE06 single point with band energies (8 atoms, 75 k-points, bands at 7 k-points): 29 s on 16 vCPUs (Intel Xeon).", "r²SCAN single point, 2 runs (8 atoms): 8 s (75 k-points) and 15 s (256 k-points) on 4 vCPUs (Intel Xeon).", "r²SCAN single point with band energies, 3 runs (8 atoms, 75 k-points): from 12 s (bands at 24 k-points) to 23 s (bands at 10 k-points) on 4 vCPUs (Intel Xeon), summing to 51 s.", "r²SCAN+SOC single point with band energies (8 atoms, 75 k-points, with a search for the band edges over many further k-points): 36 s on 16 vCPUs (Intel Xeon).", "Together these used 22 vCPU-minutes.", "Of these, the runs added for a study of the band edges with spin–orbit coupling (methods run: r²SCAN, r²SCAN+SOC) used 15 vCPU-minutes.", "A calculation may also rest on runs that weren't added for it."]}}